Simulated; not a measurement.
{"formula": "FeSbO2Cl", "space_group": "P1", "property": "band gap", "method": {"name": "HSE06, without phonons or spin–orbit coupling, but for the values that name the coupling", "program": "dft", "known_error": "In our tests on 44 magnetic insulators of 3d metals, HSE06 missed the measured gap, mostly an edge of absorption, by 0.7 eV on average, and was usually too wide."}, "notes": ["Whether the gap is direct is judged in the zone of the magnetic cell, which is twice as large as the crystal's primitive cell and folds its bands.", "Excitations within a partly filled d shell can absorb light far below this gap.", "That is with the moments along c, and is only an estimate, since a magnet's band edges may be other states in the two methods.", "The remaining notes are on the crystal's structure and ground state.", "r²SCAN+U+rVV10 can choose the wrong magnetic order, or give one to a crystal that really has none.", "With a U, an order of the d orbitals can distort a crystal far more than it really does."], "values": {"band_gap_eV": 3.22, "gap_type": "indirect, but nearly direct", "least_direct_gap_eV": 3.25, "band_gap_with_spin_orbit_eV": 3.21, "sizes_of_the_largest_moments_within_atomic_spheres_μB": {"Fe": 3.45}}, "structure": {"cell": {"a": 3.823, "b": 5.776, "c": 7.473, "alpha": 103.87, "beta": 90.15, "gamma": 90.25}, "sites": [["Fe", "1a", 0, 0, 0], ["Fe", "1a", 0.4952, 0.6642, 0.1476], ["Sb", "1a", 0.4887, 0.6445, 0.6716], ["Sb", "1a", 0.9902, 0.0194, 0.4766], ["O", "1a", 0.488, 0.847, 0.9322], ["O", "1a", 0.4886, 0.8578, 0.4753], ["O", "1a", 0.985, 0.8167, 0.2164], ["O", "1a", 0.9894, 0.8064, 0.6737], ["Cl", "1a", 0.4802, 0.2929, 0.2474], ["Cl", "1a", 0.9821, 0.3709, 0.9002]], "relaxed_in": "r²SCAN+U+rVV10 (U = 2.5 eV on Fe)", "starting_structure": "a calculated one from the Alexandria database"}, "ground_state": {"method": "r²SCAN+U+rVV10", "program": "dft", "energy_above_hull_meV_per_atom": 28, "band_gap_eV": 2.67, "band_gap_with_spin_orbit_eV": 2.65, "magnetic_order": "antiferromagnetic"}, "notes_on_the_results": {"notes": ["The gap with spin–orbit coupling is HSE06's, less the 0.01 eV that the coupling takes from the gap in r²SCAN+U+rVV10 on this structure.", "The remaining notes are on the crystal's structure and ground state.", "The crystal's structure is within 0.1 Å of space group P2_1.", "The crystal's relaxation began in space group P2_1/m with 10 atoms in the primitive cell, and didn't keep that symmetry."]}, "run_times": {"this_property": ["HSE06 single point with band energies (20 atoms, 36 k-points, bands at 8 k-points, spin-polarised): 92 s on 16 vCPUs (AMD EPYC)."]}}